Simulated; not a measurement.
{"step": "CH3C(CH2)CHC(CH3)CH2O* → CH3C(CH)CHC(CH3)CH2O* + H*", "face": "Ru(10-11)", "about": "Part of a network of reactions for the thermal atomic layer deposition of Ru on itself. The slab was cut from the crystal at rev-vdW-DF2's lattice (a = 2.711, c = 4.276 Å), and is 6.5 Å thick, with its lowest 50% of atoms held. In rev-vdW-DF2 its surface energy is 10% above that of the lowest face that was tried, (0001). In rev-vdW-DF2's tests of this slab with Cl, CO and an adatom, a finer k-mesh than the energies' moved an energy of adsorption by up to 0.02 eV (1.0%), a wider cell (where the site was the same) by 0.008 eV (0.4%), and more held layers by 0.09 eV (4.8%), where the percentages are of those energies' mean size.", "method": "Plane-wave PAW DFT in our DFT code. rev-vdW-DF2 made the structures and vibrations, from starts that learned potentials proposed, and r²SCAN+rVV10, optB88-vdW and RPBE are single points on those structures. optB88-vdW is close kin to rev-vdW-DF2, so their agreement shows little, and RPBE has no dispersion, so it binds large fragments too weakly. A star marks what is adsorbed. Each fragment is alone in its cell on a clean face, where a film that grows is crowded and rough. Energies are electronic, with no zero-point energy unless they say so. The slab is Ru56, with its lowest 28 atoms held, in a cell of 0.93 nm² by 25 Å, with a dipole correction. Its k-mesh is 2×2 shifted for structures and 3×3 for energies, which are extrapolated from a Gaussian smearing of 0.2 eV. Each energy had a search for lower electronic states. rev-vdW-DF2's also tested for a magnet, and the other methods have spin only where it found one. Wavenumbers are with the slab held still, so by the reduced mass the stretch of a bond to one of its atoms is too low, by up to about half where that atom is much the lighter. Reactants and products are each at their lowest found, and apart, from runs that aren't among those timed here. Atoms count as bonded within 1.22 times the sum of their covalent radii plus 0.1 Å, and hollows of different stacking aren't told apart.", "search": "The learned potential PET-MAD began 18 scans and 40 guesses with the bonds half made, and refined the lowest, which it also tried at 24 other places. Another learned potential climbed from 32 copies of the lowest tops. DFT tried 4 of the lowest paths, and a lower one may exist. Moves between sites and conformers are taken to be faster than the step. One calculator jumped between all these structures, which is the likely cause of any warning on its trajectory's energy.", "known_errors": ["Against 15 barriers of small molecules on Ru, Rh, Ir and NiAl, derived from measurements (three are those of functionals that match molecular beams, one of them RPBE), the mean absolute error was 0.41 eV (46% of the mean size) in rev-vdW-DF2, 0.50 (55%) in r²SCAN+rVV10, 0.35 (39%) in optB88-vdW and 0.16 (18%) in RPBE. On average rev-vdW-DF2 put the 7 from the gas 0.56 eV (77%) too low, the 5 splittings on the surface 0.29 eV (31%) too low and the 3 recombinations 0.28 eV (22%) too high. In rev-vdW-DF2, 29 differences between them of over 0.2 eV (0.87 on average) were 58% off, and 86% had the right sign. So rev-vdW-DF2 missed our pass mark (0.2 eV and 25%, with differences under 50% off and 85% right in sign). RPBE met it. Trends between faces are barely tested. No measured case had a halogen, a precursor or a large ligand, or was on Mo or a silicide.", "A random 162 steps were searched again on PET-MAD alone, about three times as hard and from another seed. In rev-vdW-DF2 its top was over 0.1 eV lower (about 14% of a typical barrier) in 24, and that much higher in 11. Only 10 of the lower ones were converged saddles that lead to the products, and those were at most 0.5 eV lower.", "As a test of the program alone, VASP made r²SCAN+rVV10 single points on the same structures for 1099 steps of smaller fragments without spin. Its barriers differed from our DFT code's by a mean 0.004 eV (0.6% of their mean size), and by at most 0.03."], "outcome": "The top is a saddle that was converged on DFT's forces, with a negative curvature along its mode. DFT relaxations from its two sides gave the structures before and after it. Those could stop at 0.05 eV/Å, so either may be a shelf and no true minimum.", "top_above_the_reactants_eV": {"rev-vdW-DF2": 0.41, "r²SCAN+rVV10": 0.45, "optB88-vdW": 0.41, "RPBE": 0.56, "range": "0.15 eV, 33% of their mean size (0.04 eV without RPBE)"}, "reaction_energy_eV": {"rev-vdW-DF2": -0.54, "r²SCAN+rVV10": -0.61, "optB88-vdW": -0.48, "RPBE": -0.45, "range": "0.16 eV, 31% of their mean size (0.13 eV without RPBE)", "signs": "agree"}, "rates": {"about": "By transition-state theory, at kT/h over the highest in free energy of the top and the two sides, with no tunnelling, diffusion or count of equivalent paths. Where two fragments meet, a constant is per site, and is to be multiplied by both coverages. The adsorbate's atoms vibrate harmonically on a rigid slab, with imaginary modes and those under 50 cm⁻¹ raised to that, which understates the entropy of what is loosely bound.", "°C": [200, 300, 400], "forward": {"rev-vdW-DF2_zero_point_change_to_the_top_eV": -0.1, "rev-vdW-DF2_prefactor_over_the_top_at_300_°C_per_s": "3.2e+12", "log10_rate_constant_per_s": {"rev-vdW-DF2": [9.2, 9.8, 10.2], "r²SCAN+rVV10": [8.7, 9.4, 9.9], "optB88-vdW": [9.2, 9.8, 10.2], "RPBE": [7.6, 8.5, 9.1], "range": [1.6, 1.3, 1.1], "range_without_RPBE": [0.5, 0.4, 0.3]}}, "backward": {"rev-vdW-DF2_zero_point_change_to_the_top_eV": 0.02, "rev-vdW-DF2_prefactor_over_the_top_at_300_°C_per_s": "6.4e+12", "log10_rate_constant_per_s": {"rev-vdW-DF2": [2.5, 4.3, 5.6], "r²SCAN+rVV10": [1.2, 3.3, 4.7], "optB88-vdW": [3.1, 4.8, 6.0], "RPBE": [1.8, 3.8, 5.2], "range": [1.9, 1.5, 1.3], "range_without_RPBE": [1.9, 1.5, 1.3]}}}, "in_rev-vdW-DF2": {"apart": {"CH3C(CH2)CHC(CH3)CH2O*": "C to 3 Ru; C to 1 Ru (×2); C to 2 Ru; O to 2 Ru", "CH3C(CH)CHC(CH3)CH2O*": "C to 3 Ru; C to 1 Ru (×3); O to 2 Ru", "H*": "H to 3 Ru"}, "along_the_path": {"before": {"eV_against_the_top_on_the_structures_mesh": -0.31, "parting_C1–H2_Å": 1.16, "bonded": "C to 2 Ru; H to 1 Ru; C to 1 Ru (×3); O to 2 Ru"}, "top": {"eV_against_the_top_on_the_structures_mesh": 0.0, "parting_C1–H2_Å": 1.63, "bonded": "C to 2 Ru; H to 1 Ru; C to 1 Ru (×3); O to 2 Ru"}, "after": {"eV_against_the_top_on_the_structures_mesh": -0.62, "parting_C1–H2_Å": 2.81, "bonded": "C to 2 Ru; H to 2 Ru; C to 1 Ru (×3); O to 2 Ru"}}, "at_the_top": {"bonds_to_the_slab_Å": {"C1–Ru(s)": [2.09, 2.14], "H2–Ru(s)": [1.67], "C4–Ru(s)": [2.17], "C9–Ru(s)": [2.39], "C11–Ru(s)": [2.16], "O19–Ru(s)": [2.06, 2.12]}, "own_bonds_Å": {"C1–C4": 1.49, "C4–C5": 1.52, "C4–C9": 1.45, "C9–C11": 1.47, "C11–C12": 1.53, "C11–C16": 1.53, "C16–O19": 1.43}, "bader_charge_e": -1.05, "bader_charges_e": {"C1": -0.28, "C4": -0.08, "C5": 0.02, "C9": -0.14, "C11": -0.1, "C12": 0.02, "C16": 0.49, "O19": -0.98}, "work_function_eV": {"clean": 5.2, "with_it": 4.19}, "d_band_centre_of_the_bonded_atoms_when_clean_eV": -1.38, "largest_move_of_a_slab_atom_Å": 0.17, "wavenumbers_cm-1": "836i 85 124 140 183 202 223 254 263 292 318 349 377 394 431 438 489 510 529 590 635 778 830 874 910 933 939 975 979 1004 1012 1075 1095 1138 1205 1227 1280 1316 1340 1346 1376 1391 1405 1418 1424 1426 1831 2839 2867 2884 2893 2911 2923 2939 2947 2971 2985", "structure_Å": "C1 0.00 0.00 1.69; H2 0.40 -1.58 1.72; H3 0.67 0.15 2.56; C4 -1.47 -0.02 1.91; C5 -2.06 -1.13 2.77; H6 -1.75 -0.97 3.82; H7 -1.69 -2.12 2.46; H8 -3.16 -1.14 2.72; C9 -2.25 1.19 1.83; H10 -3.32 1.03 2.08; C11 -1.85 2.60 1.96; C12 -2.91 3.44 2.67; H13 -2.91 3.22 3.76; H14 -3.94 3.21 2.30; H15 -2.74 4.51 2.53; C16 -0.48 2.89 2.56; H17 -0.48 3.90 3.00; H18 -0.25 2.16 3.37; O19 0.61 2.83 1.63; Ru(s) 0.44 1.34 0.14; Ru(s) 0.41 -1.34 0.07; Ru(s) -1.90 0.00 -0.21; Ru(s) -1.90 2.74 -0.20; Ru(s) 0.40 4.12 0.04"}}, "run_times": ["a search for a fragment's poses with the learned potential PET-MAD (75 atoms): 557 s on 16 vCPUs (AMD EPYC).", "a search for a step's saddles with the learned potential PET-MAD (75 atoms): 383 s on 16 vCPUs (Intel Xeon).", "rev-vdW-DF2 search for a saddle and its ends in our DFT code, with the learned potential PET-MAD choosing the steps, 2 runs (75 atoms): 269 to 622 s each on 16 vCPUs (AMD EPYC).", "rev-vdW-DF2 relaxation of a slab in our DFT code (56 atoms): 27 s on 16 vCPUs (AMD EPYC).", "rev-vdW-DF2 single point on a slab in our DFT code, with a search for lower electronic states, 3 runs (56 to 75 atoms): 19 to 386 s each on 16 vCPUs (AMD EPYC).", "r²SCAN+rVV10 single point on a slab in our DFT code, with a search for lower electronic states, 2 runs (56 to 75 atoms): 107 to 129 s each on 16 vCPUs (AMD EPYC).", "optB88-vdW single point on a slab in our DFT code, with a search for lower electronic states, 2 runs (56 to 75 atoms): 68 to 87 s each on 16 vCPUs (Intel Xeon).", "RPBE single point on a slab in our DFT code, with a search for lower electronic states, 2 runs (56 to 75 atoms): 29 to 104 s each on 16 vCPUs (AMD EPYC, Intel Xeon).", "searches for saddles and their ends with a learned potential, and not DFT (75 atoms): 15 s on one shared H100.", "rev-vdW-DF2 force constants of an adsorbate by finite differences in our DFT code, 4 runs (75 atoms): 422 to 832 s each on 16 vCPUs (AMD EPYC, Intel Xeon)."]}